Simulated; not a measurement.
{"formula": "ZrFeCoGe2", "space_group": "I-4m2", "property": "relaxed structure and formation energy", "method": {"name": "r²SCAN", "program": "dft", "known_error": "On magnetic metals in our tests, it missed measured formation enthalpies by 0.08 eV per atom and volumes by 2% on average. Its competing phases and elements may have used any of our builds. Put on one zero, their energies agreed within 0.13 meV per atom in nine of ten, but about one magnetic run in fifty ended in another state."}, "notes": ["A learned potential took the relaxation's first steps, and DFT finished it. No distortion of lower symmetry was looked for, except any that an order of spins or orbitals brings, so the crystal may be unstable against one.", "The hull is built from a list of measured and predicted phases of these elements, in the same method. Most of those were relaxed by a learned potential and then loosely by DFT, which in a few left the potential's cell as it was.", "In our tests the cohesive energies of 22 transition metals missed by 0.4 eV per atom on average, and a compound carries its elements' errors in proportion.", "The states at the Fermi level are averaged over about 0.1 eV.", "Our list of phases has no other structure of this formula, so none was compared.", "r²SCAN puts the magnetic metals Cr, Fe and Co too low in energy beside many of their compounds, so one that has been made can seem unstable, most of all where that element is among its competing phases. In our tests, the formation energies of CoSb, Co₂P, Zr₂Co, HfCo₂, FeGe, FeSi and Cr₃Si lay about 0.1 to 0.2 eV per atom above measured ones, but those of Pt's alloys with Cr or Fe (CrPt₃, FePt, FePt₃ and Fe₃Pt) lay about as far below.", "r²SCAN can give a metal moments that are too large, or that the real one lacks, and can choose the wrong order."], "values": {"formation_energy_eV_per_atom": -0.338, "energy_above_hull_meV_per_atom": 124, "cohesive_energy_eV_per_atom": 4.91, "band_gap_eV": 0.0, "states_at_fermi_level_per_eV_per_atom": 0.42, "unenhanced_sommerfeld_coefficient_mJ_per_K2_per_mol_of_atoms": 0.99, "density_g_per_cm3": 7.72, "volume_Å3_per_atom": 15.11, "magnetic_order": "antiferromagnetic", "kind_of_order_is_decided_in_this_method": true, "net_moment_μB_per_formula_unit": 0.0, "dimensions_of_bonding": 3, "is_polar": false, "nearest_neighbours_Å": {"Co–Ge": 2.38, "Fe–Ge": 2.38, "Zr–Ge": 2.92}, "neighbours": {"Zr": "8 Ge at 2.92 Å, 4 Fe at 3.26 Å, 4 Co at 3.26 Å and 4 Zr at 3.76 Å", "Fe": "4 Ge at 2.38 Å, 4 Co at 2.66 Å and 4 Zr at 3.26 Å [distorted cuboctahedron]", "Co": "4 Ge at 2.38 Å, 4 Fe at 2.66 Å and 4 Zr at 3.26 Å [distorted cuboctahedron]", "Ge": "2 Fe at 2.38 Å, 2 Co at 2.38 Å, 1 Ge at 2.40 Å and 4 Zr at 2.92 Å"}, "shortest_distances_of_other_pairs_Å": {"Fe–Fe": 3.76, "Co–Co": 3.76}, "lowest_mixture_of_other_formulas": [{"formula": "ZrGe2", "space_group": "Cmcm", "share_of_atoms": 0.6, "formation_energy_eV_per_atom": -0.625, "structure_is_from": "the Materials Project"}, {"formula": "FeCo", "space_group": "Pm-3m", "share_of_atoms": 0.4, "formation_energy_eV_per_atom": -0.219, "structure_is_from": "the Materials Project"}], "energy_above_that_mixture_meV_per_atom": 124}, "structure": {"cell": {"a": 3.764, "c": 10.661}, "sites": [["Zr", "2a", 0, 0, 0], ["Fe", "2c", 0, 0.5, 0.25], ["Co", "2d", 0, 0.5, 0.75], ["Ge", "4e", 0, 0, 0.3873]], "relaxed_in": "r²SCAN", "before_relaxation": {"source": "a calculated one from the Alexandria database", "space_group": "I-4m2", "cell": {"a": 3.886, "c": 9.851}, "sites": [["Zr", "2a", 0, 0, 0], ["Fe", "2c", 0, 0.5, 0.25], ["Co", "2d", 0, 0.5, 0.75], ["Ge", "4e", 0, 0, 0.3749]]}}, "notes_on_the_results": {"notes": ["The formation energy is relative to ω-Zr (lower in r²SCAN than its usual form), ferromagnetic bcc Fe, ferromagnetic fcc Co (lower in r²SCAN than its usual form) and diamond Ge."]}, "run_times": {"relaxation_and_ground_state": ["The learned potential PET-OMat, first guess at the structure, which DFT may not use (5 atoms): 8 s on 4 vCPUs (AMD EPYC).", "r²SCAN single point, 16 runs: from 9 s (5 atoms, 147 k-points, spin-polarised) to 50 s (10 atoms, 588 k-points, spin-polarised) on 4 vCPUs (AMD EPYC), summing to 6.3 min.", "r²SCAN single point, 3 runs (spin-polarised, light settings): from 19 s (10 atoms, 288 k-points) to 34 s (20 atoms, 144 k-points) on 16 vCPUs (AMD EPYC), summing to 79 s.", "r²SCAN relaxation, 5 runs (5 atoms, 512 k-points): from 10 s (2 steps) to 38 s (spin-polarised, 9 steps) on 4 vCPUs (AMD EPYC), summing to 2.1 min.", "r²SCAN relaxation, 3 runs (spin-polarised): from 13 s (5 atoms, 1,200 k-points, 5 steps) to 23 s (10 atoms, 256 k-points, 7 steps) on 16 vCPUs (AMD EPYC), summing to 54 s.", "r²SCAN single point with band energies (10 atoms, 588 k-points, bands at 149 k-points, spin-polarised): 25 s on 16 vCPUs (AMD EPYC).", "Together these used 76 vCPU-minutes."]}}